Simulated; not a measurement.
{"material": "amorphous Ba₀.₆Hf₀.₄O₁.₄ on 4H-SiC", "family": "amorphous insulators on GaN and silicon carbide", "design": {"channel": "4H-SiC", "host": "Ba", "guest": "Hf", "share": 0.4, "nitrogen": 0}, "what": "one cell of amorphous Ba₀.₆Hf₀.₄O₁.₄", "formula": "Ba24Hf16O56", "method": "Quenched from the melt with the learned potential PET-MAD, which also gave the vibrations, and relaxed with its cell in r²SCAN (our DFT code). The gap with vibrations is from one snapshot, so its difference from the gap at rest is noisy. A gap is at Γ. It passes over one filled level for every 20 anions, and up to as many empty ones that are spread over fewer than ten atoms. The optical permittivity is from r²SCAN in VASP.", "check_against_measurements": {"summary": "Barriers for holes were compared with 18 photoemission values from three groups, mostly of simple oxides on GaN. A change of insulator within one group's values was 0.63 eV off, against 1.03 eV for predicting no change, but among the metal oxides alone it was hardly better than predicting no change. Barriers for electrons failed the same check (1.6 eV off, no better than no change), and oxynitrides, the interface's own dipole and the other properties are unchecked.", "properties": {"barrier for holes": {"bar": "missed, with an error in a change of 0.63 eV, where 0.5 was allowed and predicting no change gives 1.03", "least_change_taken_as_resolved": "0.65 eV"}}, "failed": {"barrier for electrons": "an error in a change of 1.63 eV, against a bar of 0.50 and 1.60 for predicting no change"}}, "known_limit": "Against 12 measured cases on GaN and SiC, ten of this method's conduction edges were within about 0.8 eV, as often high as low. MgO's was about 3 eV too low, and that of an oxide of Al and Ti 1.5 eV too high. So a change in the barrier for electrons between insulators was no better than predicting none.", "caveats": ["By our own rule, a cell is partly crystallised if its cations' strongest Bragg peak is over half a perfect crystal's. Glassy ones have 0.15 to 0.4 of it, and some lie between.", "The hybrid's gaps of these glasses can miss those of real films by about 2 eV either way. Silica's is 9.9 eV against a measured 8.9 (Afanas'ev and Stesmans, 2000), and MgO's barriers on GaN are 2.3 eV for holes and 0.1 for electrons, against a measured 1.2 and 2.8 (Supardan and colleagues, 2019)."], "quench_ps": 13.8, "partly_crystallised": false, "density_g_cm3": 6.196, "optical_permittivity_zz": 3.412, "gap_ev": {"r2scan": 3.453, "hse06": 4.376, "dielectric_dependent_pbe0": 5.475, "dielectric_dependent_pbe0_with_vibrations": 5.256}, "cations": {"Ba": {"anions_around": 5.917, "median_bond_angstrom": 2.727}, "Hf": {"anions_around": 5.188, "median_bond_angstrom": 2.04}}, "largest_force_left_ev_angstrom": 0.035, "structure_from_learned_potential": {"lattice_angstrom": [[12.316, 0.0, 0.0], [0.0, 12.316, 0.0], [0.0, 0.0, 12.316]], "sites_fractional": [["O", 0.2066, 0.3432, 0.1727], ["Ba", 0.1623, 0.9526, 0.477], ["Hf", 0.2837, 0.9975, 0.9635], ["O", 0.2154, 0.4731, 0.3716], ["Ba", 0.0267, 0.6455, 0.1954], ["Ba", 0.491, 0.2471, 0.034], ["O", 0.2974, 0.9269, 0.2901], ["O", 0.2929, 0.7434, 0.4809], ["O", 0.2377, 0.6843, 0.1784], ["O", 0.548, 0.4725, 0.8084], ["Ba", 0.7823, 0.7797, 0.0148], ["O", 0.6955, 0.5143, 0.4014], ["Hf", 0.0049, 0.5703, 0.916], ["O", 0.7127, 0.7799, 0.4094], ["Hf", 0.5189, 0.5543, 0.9413], ["Ba", 0.6138, 0.2128, 0.4128], ["Ba", 0.2107, 0.1097, 0.227], ["O", 0.3761, 0.5002, 0.9845], ["Ba", 0.5937, 0.615, 0.2145], ["O", 0.1212, 0.9205, 0.6837], ["Hf", 0.7853, 0.6435, 0.3897], ["Ba", 0.8558, 0.3809, 0.4603], ["O", 0.3374, 0.5334, 0.5706], ["O", 0.6782, 0.9856, 0.0792], ["O", 0.0746, 0.1938, 0.829], ["Hf", 0.0467, 0.8867, 0.01], ["O", 0.5339, 0.6752, 0.5555], ["O", 0.1344, 0.5735, 0.8177], ["Hf", 0.268, 0.7735, 0.3087], ["O", 0.7387, 0.2216, 0.0361], ["Ba", 0.6364, 0.8524, 0.5975], ["O", 0.2789, 0.077, 0.825], ["O", 0.4618, 0.8935, 0.7399], ["O", 0.5689, 0.704, 0.0069], ["O", 0.1891, 0.8693, 0.9116], ["O", 0.3589, 0.0914, 0.0745], ["O", 0.8383, 0.9402, 0.6129], ["O", 0.4241, 0.7031, 0.3093], ["Hf", 0.9258, 0.1592, 0.3208], ["Ba", 0.4895, 0.9477, 0.1714], ["Ba", 0.1155, 0.5981, 0.4913], ["Ba", 0.3039, 0.4641, 0.767], ["O", 0.4318, 0.6796, 0.8361], ["O", 0.0148, 0.3602, 0.6191], ["O", 0.0345, 0.0433, 0.3565], ["Hf", 0.7207, 0.1226, 0.1606], ["O", 0.7816, 0.2531, 0.2718], ["Ba", 0.0772, 0.2897, 0.0178], ["Hf", 0.1099, 0.3586, 0.3037], ["O", 0.2313, 0.2645, 0.4088], ["O", 0.5536, 0.1873, 0.8566], ["O", 0.2334, 0.351, 0.6082], ["O", 0.0474, 0.7124, 0.9882], ["O", 0.8074, 0.6467, 0.2287], ["O", 0.8391, 0.046, 0.2414], ["Ba", 0.2628, 0.6904, 0.9775], ["Ba", 0.9045, 0.8787, 0.33], ["O", 0.9992, 0.4862, 0.0519], ["O", 0.6081, 0.4731, 0.0531], ["O", 0.669, 0.8446, 0.8397], ["Ba", 0.7023, 0.3392, 0.8515], ["O", 0.1118, 0.7685, 0.3614], ["O", 0.2247, 0.12, 0.6041], ["O", 0.9927, 0.4673, 0.311], ["Hf", 0.9615, 0.2724, 0.7447], ["O", 0.9448, 0.3985, 0.846], ["Ba", 0.5823, 0.4708, 0.5981], ["Hf", 0.8079, 0.0939, 0.6052], ["O", 0.4599, 0.301, 0.5322], ["Hf", 0.1261, 0.2481, 0.5457], ["O", 0.0119, 0.2435, 0.2087], ["O", 0.0242, 0.2678, 0.4181], ["O", 0.9052, 0.6325, 0.496], ["Hf", 0.1419, 0.0722, 0.7318], ["O", 0.7634, 0.3912, 0.6516], ["Ba", 0.8199, 0.4108, 0.1482], ["O", 0.1408, 0.0214, 0.0486], ["Hf", 0.4177, 0.6339, 0.4625], ["O", 0.8735, 0.6405, 0.8569], ["O", 0.8299, 0.162, 0.4634], ["O", 0.9267, 0.9243, 0.9148], ["O", 0.6493, 0.0815, 0.5932], ["Ba", 0.9418, 0.8258, 0.7422], ["Ba", 0.4533, 0.1252, 0.6948], ["Hf", 0.5149, 0.8145, 0.8755], ["Ba", 0.336, 0.4958, 0.1983], ["O", 0.8277, 0.1784, 0.7476], ["Ba", 0.8858, 0.5367, 0.6816], ["O", 0.5736, 0.1369, 0.2253], ["O", 0.4422, 0.4852, 0.3878], ["O", 0.9677, 0.8477, 0.1411], ["Hf", 0.3329, 0.386, 0.4786], ["Ba", 0.3, 0.7875, 0.6983], ["O", 0.4107, 0.8891, 0.9796], ["Ba", 0.7196, 0.0473, 0.8843], ["O", 0.0173, 0.1433, 0.6309]]}, "structure_after_r2scan": {"lattice_angstrom": [[12.249, -0.068, 0.014], [-0.068, 12.179, -0.094], [0.014, -0.094, 12.662]], "sites_fractional": [["O", 0.2025, 0.3351, 0.1717], ["Ba", 0.1745, 0.953, 0.4715], ["Hf", 0.2764, 0.0025, 0.9598], ["O", 0.2175, 0.4754, 0.3599], ["Ba", 0.0216, 0.6466, 0.1878], ["Ba", 0.503, 0.2432, 0.036], ["O", 0.2976, 0.9272, 0.2822], ["O", 0.2903, 0.7432, 0.4614], ["O", 0.2343, 0.6857, 0.1649], ["O", 0.5401, 0.4649, 0.8147], ["Ba", 0.7746, 0.7726, 0.012], ["O", 0.6856, 0.5253, 0.4181], ["Hf", 0.9963, 0.5647, 0.9167], ["O", 0.7324, 0.788, 0.4313], ["Hf", 0.4968, 0.5501, 0.9392], ["Ba", 0.617, 0.1903, 0.4256], ["Ba", 0.2119, 0.1106, 0.2247], ["O", 0.3447, 0.5053, 0.9645], ["Ba", 0.5904, 0.5913, 0.2221], ["O", 0.1464, 0.9216, 0.6734], ["Hf", 0.787, 0.6454, 0.3975], ["Ba", 0.8475, 0.3827, 0.4694], ["O", 0.341, 0.5397, 0.5559], ["O", 0.6767, 0.9875, 0.0822], ["O", 0.0955, 0.2013, 0.8236], ["Hf", 0.0369, 0.8936, 0.0154], ["O", 0.5158, 0.6973, 0.5533], ["O", 0.1143, 0.585, 0.8062], ["Hf", 0.2669, 0.7719, 0.2952], ["O", 0.741, 0.2259, 0.0547], ["Ba", 0.6564, 0.8492, 0.6186], ["O", 0.2887, 0.08, 0.8246], ["O", 0.4709, 0.8946, 0.7422], ["O", 0.5557, 0.6996, 0.001], ["O", 0.168, 0.8812, 0.9057], ["O", 0.3566, 0.0906, 0.0703], ["O", 0.8592, 0.9365, 0.6426], ["O", 0.4264, 0.7076, 0.2967], ["Hf", 0.9241, 0.1587, 0.331], ["Ba", 0.4845, 0.9414, 0.1617], ["Ba", 0.1156, 0.6, 0.4789], ["Ba", 0.2835, 0.4676, 0.7571], ["O", 0.4265, 0.677, 0.827], ["O", 0.0149, 0.3596, 0.6216], ["O", 0.0394, 0.0475, 0.362], ["Hf", 0.7193, 0.1195, 0.1701], ["O", 0.7785, 0.2523, 0.2916], ["Ba", 0.0747, 0.2778, 0.0215], ["Hf", 0.1084, 0.3582, 0.3023], ["O", 0.2301, 0.2638, 0.4034], ["O", 0.5711, 0.1837, 0.8614], ["O", 0.2303, 0.3625, 0.5912], ["O", 0.0348, 0.7156, 0.9847], ["O", 0.8001, 0.6405, 0.2391], ["O", 0.8363, 0.0446, 0.2512], ["Ba", 0.2501, 0.6998, 0.964], ["Ba", 0.9103, 0.8771, 0.3296], ["O", 0.0017, 0.4815, 0.0496], ["O", 0.5558, 0.4644, 0.0621], ["O", 0.6653, 0.8452, 0.8519], ["Ba", 0.7086, 0.3458, 0.848], ["O", 0.1101, 0.7689, 0.3489], ["O", 0.2356, 0.1283, 0.5995], ["O", 0.9914, 0.4684, 0.3068], ["Hf", 0.9753, 0.2723, 0.7476], ["O", 0.9495, 0.3988, 0.8457], ["Ba", 0.5721, 0.4842, 0.6056], ["Hf", 0.8262, 0.0883, 0.6172], ["O", 0.4642, 0.3097, 0.5215], ["Hf", 0.1269, 0.2501, 0.5403], ["O", 0.0033, 0.2436, 0.2142], ["O", 0.0211, 0.2768, 0.4205], ["O", 0.9076, 0.6174, 0.4966], ["Hf", 0.1592, 0.0756, 0.7236], ["O", 0.7531, 0.4052, 0.6537], ["Ba", 0.8359, 0.4005, 0.166], ["O", 0.1337, 0.0314, 0.0484], ["Hf", 0.4189, 0.6398, 0.4467], ["O", 0.8592, 0.6255, 0.8666], ["O", 0.8376, 0.1528, 0.4752], ["O", 0.9186, 0.9261, 0.9214], ["O", 0.6658, 0.0697, 0.6079], ["Ba", 0.9832, 0.822, 0.7603], ["Ba", 0.4712, 0.1179, 0.7071], ["Hf", 0.5095, 0.8126, 0.8765], ["Ba", 0.33, 0.4933, 0.1794], ["O", 0.8372, 0.1833, 0.7523], ["Ba", 0.8927, 0.5395, 0.6841], ["O", 0.5723, 0.1291, 0.2336], ["O", 0.4425, 0.4893, 0.3728], ["O", 0.9588, 0.8486, 0.1414], ["Hf", 0.3366, 0.39, 0.4658], ["Ba", 0.3279, 0.7755, 0.6717], ["O", 0.3957, 0.8861, 0.9716], ["Ba", 0.7339, 0.047, 0.8939], ["O", 0.0246, 0.1408, 0.6336]]}, "run_times": ["r²SCAN and HSE06 on the channel's crystal in our DFT code (8 atoms): 8 s on 16 vCPUs (Intel Xeon).", "melt, quench and vibrations of the glass with PET-MAD, 6 runs (96 atoms): 1,616 to 1,726 s each on 4 vCPUs (AMD EPYC).", "r²SCAN relaxation of the glass in our DFT code, 6 runs (96 atoms): 256 to 1,363 s each on 16 vCPUs (AMD EPYC, Intel Xeon).", "levels of the glass in our DFT code, once with HSE06 and twice with dielectric-dependent PBE0, 6 runs (96 atoms): 517 to 951 s each on 16 vCPUs (AMD EPYC).", "melt and quench of the insulator on the channel with PET-MAD, 10 runs (264 atoms): 1,079 to 1,382 s each on 16 vCPUs (AMD EPYC).", "r²SCAN relaxation of the stack in our DFT code, 10 runs (360 atoms): 238 to 875 s each on 16 vCPUs (Intel Xeon)."]}